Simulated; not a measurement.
{"formula": "Cu2AsSe3", "space_group": "Fdd2", "property": "electric field gradients and quadrupole couplings", "method": {"name": "r²SCAN", "program": "dft", "known_error": "In our tests on 74 crystals, 83 quadrupole couplings of various elements lay typically 10% from the measured ones, and within 25% four times in five, though small ones can be far off."}, "notes": ["The gradients are for atoms at rest. Vzz is the tensor's principal value of largest size. A coupling is the size of eQVzz/h, for the isotope's tabulated quadrupole moment Q (Stone, IAEA, INDC(NDS)-0833, 2021). A site's number counts its element's sites in the structure's order."], "caution": "Some of these results are doubtful; see the notes after them.", "structure": {"cell": {"a": 7.618, "b": 26.387, "c": 10.652}, "sites": [["Cu", "8a", 0, 0, 0], ["Cu", "8a", 0, 0, 0.4928], ["Cu", "16b", 0.0091, 0.1613, 0.995], ["As", "16b", 0.008, 0.3232, 0.9796], ["Se", "16b", -0.0028, 0.0724, 0.3633], ["Se", "16b", -0.0034, 0.4203, 0.386], ["Se", "16b", 0.0054, 0.2398, 0.8765]], "relaxed_in": "r²SCAN", "starting_structure": "a calculated one from the Alexandria database"}, "values": {"sites": {"Cu1": {"Vzz_1e21_V_per_m2": 0.75, "asymmetry": 0.69, "Vzz_axis": "at 69° to its shortest bond (to Se)", "isotope": "63Cu", "quadrupole_coupling_size_MHz": 4.0, "highest_NQR_line_MHz": 2.16}, "Cu2": {"Vzz_1e21_V_per_m2": 2.68, "asymmetry": 0.13, "Vzz_axis": "at 44° to its shortest bond (to Se)", "isotope": "63Cu", "quadrupole_coupling_size_MHz": 14.2, "highest_NQR_line_MHz": 7.14}, "Cu3": {"Vzz_1e21_V_per_m2": 3.07, "asymmetry": 0.36, "Vzz_axis": "at 54° to its shortest bond (to Se)", "isotope": "63Cu", "quadrupole_coupling_size_MHz": 16.3, "highest_NQR_line_MHz": 8.34}, "As": {"Vzz_1e21_V_per_m2": -9.67, "asymmetry": 0.08, "isotope": "75As", "quadrupole_coupling_size_MHz": 72.7, "highest_NQR_line_MHz": 36.4}, "Se1": {"Vzz_1e21_V_per_m2": 29.0, "asymmetry": 0.38}, "Se2": {"Vzz_1e21_V_per_m2": 29.7, "asymmetry": 0.19}, "Se3": {"Vzz_1e21_V_per_m2": 24.3, "asymmetry": 0.07}}}, "ground_state": {"method": "r²SCAN", "program": "dft", "energy_above_hull_meV_per_atom": 60, "magnetic_order": "none"}, "notes_on_the_results": {"notes": ["At Cu1, a coarser mesh of k-points changes the gradient by 6%.", "By Löwdin's projections, Cu1's d orbitals hold 9.73 electrons, and dxy + dx²−y² − (dxz + dyz)/2 − dz² is 0.00, with z along the axis of Vzz; Cu2's d orbitals hold 9.70 electrons, and dxy + dx²−y² − (dxz + dyz)/2 − dz² is 0.00, with z along the axis of Vzz; Cu3's d orbitals hold 9.74 electrons, and dxy + dx²−y² − (dxz + dyz)/2 − dz² is +0.01, with z along the axis of Vzz. These counts move charge from anions to cations, so they compare only between sites with like neighbours, and to about 0.03 electron. A positive imbalance makes Vzz more positive, but uneven p orbitals, which aren't counted, often outweigh it.", "At As, Se1, Se2 and Se3, a coarser mesh of k-points may change the gradient by up to a quarter, or by 0.04 × 10²¹ V/m² where it is small."]}, "run_times": {"this_property": ["r²SCAN single point with electric field gradients, 2 runs (24 atoms): 74 s (189 k-points) and 1.9 min (351 k-points) on 16 vCPUs (Intel Xeon).", "r²SCAN single point (24 atoms, 189 k-points): 74 s on 16 vCPUs (AMD EPYC).", "Together these used 70 vCPU-minutes."]}}